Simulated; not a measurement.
{"formula": "YScO3", "space_group": "P6_3cm", "property": "Seebeck coefficient against doping and temperature", "of": {"carriers": "holes"}, "method": {"name": "Boltzmann equation at a constant relaxation time, on r²SCAN's bands with spin–orbit coupling", "program": "The DFT code and BoltzTraP2 26.3.1", "known_error": "In our only tests with gaps over 1 eV in r²SCAN, on three oxides and TiCoSb, whose gaps reach 2.2 eV, it fell short of all 14 measured coefficients, typically by a third. Our checks add no k-points between the lines that a note describes, so a value can occasionally be off by several times what they show, above all where many bands cross near an edge, as in a supercell."}, "notes": ["Each mass is that of one parabolic band with as many holes and the same conductivity or Seebeck coefficient.", "The values without an axis are for grains of all orientations side by side.", "While one sign of carrier conducts, the coefficient depends on how the relaxation time changes with energy, and not on its length. The second set of values has scattering in proportion to the density of states, which in doped crystals missed measurements by more, nearly always falling short, and sometimes had the wrong sign.", "Doping only moves the Fermi level in the static crystal's bands, which is crude at 10²¹ per cm³. Phonon drag and polarons are left out, and whether the crystal can be so doped or so heated isn't calculated.", "The remaining notes are on the crystal's structure and ground state.", "The gap in r²SCAN is typically 20 to 30% too narrow, by our tests."], "caution": "Some of these results are doubtful; see the notes after them.", "values": {"net_doping_per_cm3": [1e+18, 1e+19, 1e+20, 1e+21], "seebeck_coefficient_microvolt_per_K": {"300 K": [626, 430, 251, 133], "600 K": [771, 573, 377, 196], "900 K": [825, 627, 429, 236]}, "seebeck_coefficient_with_scattering_by_density_of_states_microvolt_per_K": {"300 K": [518, 321, 134, null], "600 K": [654, 456, 261, 92], "900 K": [731, 532, 335, 150]}, "seebeck_coefficient_by_axis_microvolt_per_K": {"a": {"300 K": [637, 440, 260, 130], "600 K": [774, 576, 380, 197], "900 K": [831, 632, 434, 242]}, "c": {"300 K": [620, 424, 246, null], "600 K": [769, 571, 375, 195], "900 K": [null, null, null, null]}}, "conductivity_over_relaxation_time_1e18_per_ohm_m_s": {"300 K": [0.012, 0.12, 1.1, 7.7], "600 K": [0.0069, 0.069, 0.67, 5.8], "900 K": [0.0049, 0.049, 0.48, 4.4]}, "conductivity_over_relaxation_time_by_axis_1e18_per_ohm_m_s": {"a": {"300 K": [0.0063, 0.063, 0.59, 4.4], "600 K": [0.0038, 0.038, 0.37, 3.2], "900 K": [0.0027, 0.027, 0.27, 2.5]}, "c": {"300 K": [0.024, 0.23, 2.1, null], "600 K": [0.013, 0.13, 1.3, 11], "900 K": [null, null, null, null]}}, "fermi_level_below_the_valence_band_top_eV": {"300 K": [-0.12, -0.06, 0.01, 0.09], "600 K": [-0.33, -0.21, -0.09, 0.04], "900 K": [-0.56, -0.38, -0.21, -0.02]}, "conductivity_mass_in_electron_masses": {"300 K": [2.3, 2.4, 2.6, 3.7], "600 K": [4.1, 4.1, 4.2, 4.8], "900 K": [5.8, 5.8, 5.8, 6.3]}, "seebeck_mass_in_electron_masses": {"300 K": [2.8, 2.8, 3.2, 5.1], "600 K": [4.3, 4.3, 4.3, 4.6], "900 K": [4.4, 4.4, 4.4, 4.3]}, "highest_power_factor_over_relaxation_time_1e10_W_per_m_K2_s": {"300 K": 14, "600 K": 22, "900 K": 25}, "doping_at_that_power_factor_per_cm3": {"300 K": 1e+21, "600 K": 1e+21, "900 K": 1e+21}, "seebeck_coefficient_at_that_power_factor_microvolt_per_K": {"300 K": 133, "600 K": 196, "900 K": 236}, "gap_of_these_bands_eV": 3.67}, "structure": {"cell": {"a": 6.168, "c": 12.178}, "sites": [["Y", "2a", 0, 0, 0], ["Y", "4b", "1/3", "2/3", 0.0382], ["Sc", "6c", 0.3337, 0, 0.2726], ["O", "2a", 0, 0, 0.2979], ["O", "4b", "1/3", "2/3", 0.2532], ["O", "6c", 0.3081, 0, 0.105], ["O", "6c", 0.3588, 0, 0.4392]], "relaxed_in": "r²SCAN", "starting_structure": "a calculated one from the Materials Project"}, "ground_state": {"method": "r²SCAN", "program": "dft", "energy_above_hull_meV_per_atom": 24, "magnetic_order": "none"}, "notes_on_the_results": {"notes": ["The bands have a gap of 3.67 eV, against a gap of 3.68 eV without spin–orbit coupling.", "The sums count the calculated bands' states within 1.2 eV of the band edges, with BoltzTraP2's limit on the Fermi function's argument (fd._FD_XMAX) set to 60. For the second set, our script finds the mean squared velocity at each energy in bins of 0.005 meV, on up to eight randomly shifted k-meshes.", "BoltzTraP2 interpolated the bands from 84 k-points that symmetry leaves distinct, and misses further points near the edges by about 3 meV. The crystal's lattice planes lie up to 12.2 Å apart, so each k-point near a band edge was put on a line of 12 across the zone, at right angles to those planes. As a check, the sums were repeated with lines of half as many, and with a Fourier series that is smoother from one line to the next, each time with other random shifts. That changes the given tables of Seebeck coefficients and conductivities by 5% or less, with a coefficient's size taken as at least 86 μV/K and at most 500. Any that it changes by over 5%, or doesn't give, is null, as is an axis's coefficient wherever its conductivity is. So is any mass or power factor that rests on one, or itself changes by over 10%, or whose best doping isn't settled.", "The highest power factor is sought among the dopings of 10¹⁷ to 10²¹ per cm³ that give the coefficient the carriers' own sign, and leave the Fermi level within 0.5 eV of the gap. At 300, 600 and 900 K it is still rising at one of those limits.", "The remaining notes are on the crystal's structure and ground state.", "Another structure of this formula, one from the Materials Project in space group Pnma, lies 9 meV per atom below the crystal."]}, "run_times": {"this_property": ["r²SCAN+SOC single point with band energies, 2 runs (30 atoms, 32 k-points): 38 s (bands at 14 k-points) and 67 s (bands at 47 k-points) on 16 vCPUs (AMD EPYC).", "r²SCAN+SOC single point with band energies (30 atoms, 32 k-points, bands at 53 k-points): 2.0 min on 16 vCPUs (Intel Xeon).", "BoltzTraP2, band interpolation and Boltzmann transport, 3 runs (30 atoms, 52 bands): from 28 s to 32 s (both of those: 84 irreducible k-points) on 4 vCPUs (AMD EPYC), summing to 89 s.", "Together these used 66 vCPU-minutes."]}}